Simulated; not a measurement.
{"formula": "Ce5Mg41", "space_group": "I4/m", "property": "a calculation that gave no result", "of": {"calculation": "magnetocrystalline anisotropy", "settings": {"functional": "r2SCAN", "self-consistent": false}}, "method": {"name": "magnetocrystalline anisotropy, for the crystal as relaxed in r²SCAN", "program": "dft"}, "notes": ["The remaining notes are on the crystal's structure and ground state.", "r²SCAN leaves the 4f electron of trivalent Ce at the Fermi level, which can make an insulator a metal. A partly filled 4f shell has several states in r²SCAN, and a calculation can end in one that is up to 0.1 eV per atom above the lowest.", "r²SCAN can give a metal moments that are too large, or that the real one lacks, and can choose the wrong order."], "caution": "The crystal's structure or ground state is in some doubt; see the notes after the results.", "structure": {"cell": {"a": 14.748, "c": 10.386}, "sites": [["Ce", "2a", 0, 0, 0], ["Ce", "8h", 0.2379, 0.4298, 0], ["Mg", "2b", 0, 0, 0.5], ["Mg", "8f", 0.25, 0.25, 0.25], ["Mg", "8h", 0.0116, 0.5967, 0], ["Mg", "8h", 0.1219, 0.2219, 0], ["Mg", "8h", 0.2159, 0.6607, 0], ["Mg", "16i", 0.0613, 0.7717, 0.1465], ["Mg", "16i", 0.0768, 0.1364, 0.3085], ["Mg", "16i", 0.0768, 0.3673, 0.2569]], "relaxed_in": "r²SCAN", "starting_structure": "a measured one from the Crystallography Open Database"}, "ground_state": {"method": "r²SCAN", "program": "dft", "energy_above_hull_meV_per_atom": 0, "magnetic_order": "ferromagnetic", "kind_of_order_is_decided_in_this_method": false}, "notes_on_the_results": {"notes": ["The anisotropy is not settled, since the spins' response to spin–orbit coupling could not be solved.", "The remaining notes are on the crystal's structure and ground state.", "The magnetic order is undecided, since the runs disagree on how the lowest states rank."]}, "run_times": {"this_calculation": ["r²SCAN single point (92 atoms, 50 k-points, spin-polarised): 5.1 h on 32 vCPUs (Intel Xeon).", "r²SCAN single point with force-theorem magnetic anisotropy, stopped by an error (46 atoms, 45 k-points, spin-polarised): 67 min on 16 vCPUs (Intel Xeon).", "Together these used 181 vCPU-hours."]}}